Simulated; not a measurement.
{"formula": "Tm3U2O10", "space_group": "C2/m", "property": "refractive index and optical absorption", "method": {"name": "r²SCAN+U by independent particles, moved to HSE06's gap, without excitons, local fields, phonons or spin–orbit coupling", "program": "our DFT code", "known_error": "We have no test on magnets or with 4f electrons held in the core, and in our tests on 54 other crystals with direct gaps over 1.2 eV, it missed the refractive index measured below the gap by 3% on average."}, "notes": ["Spin–orbit coupling, which is left out, splits a partly filled f shell, and may change the gap and this spectrum markedly.", "The onsets share the error of HSE06's gap. We have no test on such magnets, and in our tests on four magnetic dioxides of actinides HSE06 missed the measured gap by 0.3 eV on average.", "Coordinates of k are in the reciprocal axes of the conventional cell.", "The remaining notes are on the crystal's structure and ground state.", "Tm is calculated as trivalent, with its 4f electrons held in the core, so their moment and levels are left out. Its PAW file is pslibrary's, regenerated with an added f projector that was set by agreement with VASP.", "Tm's empty 4f level may really lie below the conduction band, and narrow the gap.", "The ground state's moments on uranium are the spins alone, without the orbital moments that spin–orbit coupling brings. The real moments on uranium, and their order, may be quite different, or they may vanish.", "The ground state's band edges weren't searched for again with spin–orbit coupling, so its gap with that may be too wide. VASP's runs for spin–orbit coupling didn't start from the ground state's filling of the orbitals, and with a U they may have ended in others.", "In our tests on UO₂, CeO₂ and CeF₃, the gap in r²SCAN+U was about 1 to 3 eV too narrow (against the measured gaps in Chen and Kaltsoyannis, J. Phys. Chem. C 126, 11426, 2022; Lukens et al., Chemical Science, 2023; and Itoh et al., Journal of Luminescence, 2009).", "The ground state's values with spin–orbit coupling are our DFT code's without it, plus the changes that VASP finds in r²SCAN+U, since our DFT code can't add it with our PAW files that hold 4f electrons in the core.", "r²SCAN+U can choose the wrong magnetic order, or give one to a crystal that really has none."], "caution": "The crystal's structure or ground state is in some doubt; see the notes after the results.", "values": {"refractive_index_at_long_wavelengths": 2.48, "electronic_permittivity": 6.26, "refractive_index_at_589_nm": 2.14, "refractive_index_at_589_nm_by_polarisation": {"at 56° from c": 1.93, "along b": 2.11, "at 13° from a": 2.4}, "birefringence_at_long_wavelengths": 0.681, "birefringence_at_589_nm": 0.47, "abbe_number": null, "onset_of_direct_absorption_at_1_per_μm_eV": 1.76, "onset_above_band_gap_eV": 0.16, "onset_of_direct_absorption_at_10_per_μm_eV": 1.78, "direct_absorption_at_589_nm_per_μm": 34, "efficiency_of_an_ideal_solar_cell_0.5_μm_thick_by_direct_absorption_percent": 23.8}, "structure": {"cell": {"a": 11.579, "b": 5.267, "c": 8.231, "beta": 133.39}, "sites": [["Tm", "2a", 0, 0, 0], ["Tm", "4i", 0.3966, 0, 0.5962], ["U", "4i", 0.1987, 0, 0.795], ["O", "4h", 0, 0.2387, 0.5], ["O", "8j", 0.1029, 0.2497, 0.8941], ["O", "8j", 0.2027, 0.2549, 0.2933]], "relaxed_in": "r²SCAN+U (U = 1 eV on uranium)", "starting_structure": "a guess, made by putting other elements into another crystal's structure, and relaxing or resizing it with learned potentials"}, "ground_state": {"method": "r²SCAN+U", "program": "our DFT code", "energy_above_hull_meV_per_atom": 5, "magnetic_order_without_4f_moments": "ferromagnetic", "kind_of_order_is_decided_in_this_method": false}, "notes_on_the_results": {"notes": ["Every transition is moved up by 1.36 eV, which makes the least direct gap 1.76 eV, as in HSE06. The band gap in HSE06 is 1.60 eV, and without phonons nothing is absorbed between the two.", "The transition across r²SCAN+U's least direct gap, at the zone-boundary point k = (0, 0, 0.5), is weak: its Kane energy 2|p|²/m is 0.20 eV, as a mean over polarisations. No transition at that point up to 3.0 eV higher has a mean Kane energy of 1 eV. But absorption is strong just above that gap, so the transition across the least direct gap doesn't describe the edge.", "Some polarisation reaches 1 per μm at 1.76 eV, and at 2.55 eV all of them do, a spread of 0.79 eV. The first polarisation lies at 55° from c and the last at 13° from c, 42° apart.", "Up to 9 eV, the mean ε₂, smoothed by 0.1 eV, has peaks of 10 at 2.0 eV and 6.2 at 5.2 eV.", "Light of 589 nm lies above the direct gap, so the index there is the real part of a complex one, which we haven't tested and which can change fast with the wavelength. The mean index doesn't rise from 656 nm to 486, where it is 3.23 and 1.66, so it has no Abbe number.", "The mean indices, the absorption, its onsets and the efficiency are from n and k averaged over the three principal polarisations, whose permittivities are the eigenvalues of the complex tensor. The electronic permittivity is the mean of those eigenvalues in the static limit, and so needn't be the mean index squared. At 589 nm the three polarisations have indices of 1.95, 2.11 and 2.37, and coefficients 4πk/λ of 100, 2.4 and 1.1 per μm. The principal polarisations aren't all linear here, so their indices differ from those of linear ones, which give the birefringence. The onsets that are given for single polarisations are for linear ones, which needn't be these. Where the polarisations differ much, a real film or powder can be far from their mean, depending on its grains' size and orientation. Strong transitions at lower photon energies push at least one polarisation's ε₁ near or below zero there. Local fields and those transitions' lifetimes would move and weaken that resonance, so the values at this wavelength are only rough.", "Sunlight (AM1.5G) offers 25.4 mA/cm² above the band gap of 1.60 eV, of which a film 500 nm thick on a mirror, with no reflection at its front, absorbs 19.9 by direct transitions. With only the radiative loss of a perfect absorber with that gap, a film's efficiency would be 23.8%. That is as uncertain as the absorption near the edge.", "Part of the solar current comes from photon energies at which a polarisation has a negative ε₁, and a flat face would reflect over 90% of its light. Leaving those k out would lower the efficiency from 23.8 to 21.0%.", "The shift exceeds the gap that it corrects, so the strength of the absorption near the edge is uncertain. Where that absorption is strong, the index is uncertain too, even at long wavelengths. In a magnet one shift for all transitions is crude, and those within an ion's own shell, which colour many such crystals, are missing. With uranium, spin–orbit coupling could lower the edge by anything from almost nothing to about 1.2 eV, and no value from this spectrum is corrected for that. If p, d or f levels of uranium form a band edge, spin–orbit coupling mixes them, which can brighten a weak or forbidden transition, though not one that parity forbids, and can shrink the spread between polarisations. The 4f electrons of Tm are held in the core, so every transition from or to them is missing, and the real crystal can absorb light below these onsets. r²SCAN+U misplaces the f levels of uranium, so the transitions from or to them are unreliable.", "The remaining notes are on the crystal's structure and ground state.", "The magnetic order is undecided, since the lowest states are too close to rank with confidence."]}, "run_times": {"this_property": ["Our DFT code, HSE06 single point with band energies, 2 runs (15 atoms, 45 k-points, bands at 5 k-points, spin-polarised): 4.2 to 7.3 min each on 16 vCPUs (Intel Xeon).", "Our DFT code, PBEsol+U single point, 2 runs (15 atoms, 18 k-points, spin-polarised): 25 to 32 s each on 4 vCPUs (Intel Xeon).", "Our DFT code, PBEsol+U search for the lowest filling of the orbitals (15 atoms, 18 k-points, spin-polarised, light settings): 4.5 min on 4 vCPUs (Intel Xeon).", "Our DFT code, r²SCAN+U single point with independent-particle optics, 2 runs (15 atoms, 256 k-points, spin-polarised): 24 s (1 k-point for the optics, 57 empty bands) and 19 min (81 empty bands, k·p interpolation between the k-points) on 16 vCPUs.", "Together these used 8.5 vCPU-hours."]}}